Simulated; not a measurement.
{"property": "core-level binding energies and their shifts (XPS)", "surface": "α-cristobalite SiO₂(101) with 4.9 single silanols per nm²", "species": "What this step leaves on the surface.", "step": "Hydrogen abstraction by a radical, on α-cristobalite SiO₂(101) with 4.9 single silanols per nm²: first AlMe₂(OiPr) monomer binds at O–H and loses Me as CH₄; and in this step the radical H takes a hydrogen from the grafted group's Me", "equation": "O–AlMe(OiPr)* + H → O–Al(OiPr)(CH₂)* + H₂", "notation": "A star marks what is bound to the surface. The atoms before a grafted atom count the surface's hydrogens that its ligands have taken, and it may be bonded to more. Me is methyl and OiPr is isopropoxo.", "molecules": ["AlMe₂(OiPr), isopropoxodimethylaluminium (DMAI)", "H, hydrogen atom"], "structure_from": "r²SCAN+rVV10 in our DFT code relaxed it, after a search with a learned potential. In that functional the step's energy is -0.21 eV, where a negative one is downhill. That doesn't show that the step occurs, and the product may have lower forms.", "series": ["Core levels after a step on several surfaces: first AlMe₂(OiPr) monomer binds at X–H and loses Me as CH₄; and in this step the radical H takes a hydrogen from the grafted group's Me, changing the surface", "Core levels after a step on α-cristobalite SiO₂(101) with 4.9 single silanols per nm²: first a precursor of Al binds at O–H and loses Me as CH₄; and in this step the radical H takes a hydrogen from the grafted group's Me, changing the rest of the precursor", "Core levels after a step on α-cristobalite SiO₂(101) with 4.9 single silanols per nm²: first AlMe₂(OiPr) monomer binds at O–H and loses Me as CH₄; and in this step the radical H takes a hydrogen from the grafted group's L, changing which ligand L reacts", "Core levels after a step on α-cristobalite SiO₂(101) with 4.9 single silanols per nm²: first AlMe₂(OiPr) monomer binds at O–H and loses Me as CH₄; and in this step the radical R takes a hydrogen from the grafted group's Me, changing the radical R"], "slab": "The slab was cut from the bulk crystal, with two sheets of tetrahedra. Its lowest layers are held at the bulk's places, and their cut bonds are capped with H. Its top was annealed with the learned potential PET-MAD-S 1.6, and r²SCAN+rVV10 then chose among several forms. Here its cell has 65 O, 32 Si, 24 H, Al and 4 C in all, on 1.63 nm², which makes 0.61 of the added species per nm².", "definition": "A binding energy is the energy that takes one electron out of that atom's core shell, with the other electrons relaxed and the nuclei held, as in the main line of an X-ray photoelectron spectrum (XPS). It counts from the clean face's vacuum level, with the substrate's own lines held where they are on the clean face, as spectra are aligned in practice. A measured spectrum counts from the sample's Fermi level, and so lies several eV lower, so it's the distances between the lines here, the substrate's included, that compare with one. A shift is this line less the other, so that a positive one is a higher binding energy. Its initial-state part is the change in the depth of the shell's Kohn–Sham level without a hole, and its final-state part is the rest, which is negative where the hole is better screened. Satellites, multiplets and vibrations are left out.", "method": "Plane-wave PAW DFT in VASP 6.6.1, in r²SCAN, HSE06 and PBEsol, all on that one structure, with a cutoff of 450 eV, real-space projectors, Gaussian smearing of 0.05 eV, the Γ point, and the Coulomb kernel cut off across the vacuum. The PAW files are O, Si_GW, H, Al_GW and C. Each energy is the difference of two self-consistent total energies, with and without the hole (ΔSCF). The hole is spherical and has no spin, and the rest of the core is frozen. The runs are spin-polarised, with the total moment held at 1 μB. The electron leaves the slab. Our own classical correction turns the thin slab, with a hole in every cell, into a thick solid with one hole. It treats the hole as a charge in a layered dielectric (after Komsa and Pasquarello, Phys. Rev. Lett. 110, 095505, 2013), whose permittivity is the slab's own answer to a field in r²SCAN. With a hole the bands' fillings are held, with few or no empty bands, so VASP's warnings of too few bands and of their order are expected. The energy is minimised until a step gains under 3 meV, or for at most 21 steps (twice, if those still gain over 30), in PBEsol from the ground state's orbitals, and then in each other functional from the last one's. That aims at the state which grows out of the ground state, though where the hole pulls an empty level down, electrons can drift into it. Charges are Bader's, from critic2, and count the hole's own. They're only a rough guide to a shift, since a hole makes its atom's basin swell, and the border between two atoms of one element moves easily. So a species' gain of Bader electrons overstates what the hole draws from the slab, most of all where its atom is bonded to the surface. A bond here is a distance within about 0.4 Å of the sum of two covalent radii. For H that is 0.3 Å, so a line's fragment may be named without an H that bridges to the surface.", "scale": "The calculation gives only differences, so each functional is made to match one measured line of each element, which no shift depends on: Al 2p3/2 at 72.7 eV from the Fermi level in aluminium (as given by Preobrajenski et al., 2021), with HSE06 made to match r²SCAN on AlCl3 gas instead; O 1s at 539.9 eV in H2O gas (as given by Ozaki et al., 2016); C 1s at 290.84 eV in CH4 gas (as given by Wang and Chong, 2025); Si 2p3/2 at 107.1 eV in SiH4 gas (our estimate from the 107.3 eV that Ozaki et al., 2016 give for Si 2p, which we take for the doublet's centre). ", "known_errors": "Our lab check was on OH, water and small molecules on oxides, half of them on TiO₂. r²SCAN missed 14 measured shifts between two lines of one element in one sample by 0.30 eV on average, or 11% of their mean size (HSE06 by 0.31 eV and PBEsol by 0.29 eV), and by 1.1 at most, and had the right sign in 14 of the 14 of 0.2 eV or more. It missed 4 distances between lines of unlike elements by 0.34 eV on average, or 0.16% (HSE06 by 0.26 eV and PBEsol by 0.53 eV), and by 0.5 at most. That met our own marks. It had no case like this one, with such a species on this sort of substrate, so these values' errors may be larger. The scale of Al is set in a metallic crystal, and carries over to other materials less well. On such scales r²SCAN's binding energies of gases were off from measurements by -0.1 to +0.1 eV for Sn, -1.2 to -0.3 eV for Ti, -1.1 to -0.3 eV for Cr, +0.3 to +0.4 eV for Fe and +0.2 to +0.9 eV for Co (at most 0.3%), and no other element was tested. A distance between such a line and another element's has that error too, and shifts between like compounds should be surer. On the molecules by which we chose the PAW files, r²SCAN's shifts differed on average from those of all-electron PySCF, whose whole core relaxes, by 0.15 eV for Al (6%; 6 molecules; 0.09 eV in the final-state part alone), 0.03 eV for O (2%; 8 molecules; 0.05 eV in the final-state part alone), 0.05 eV for C (1%; 10 molecules; 0.03 eV in the final-state part alone) and 0.18 eV for Si (7%; 6 molecules; 0.11 eV in the final-state part alone). In tests on a few insulators and semiconductors, a line moved by 0.03 eV on average and 0.16 at most with the holes twice as far apart, at the same coverage (21 holes, in PBEsol); by 0.03 eV on average and 0.10 at most with a thicker slab (9 holes, in PBEsol); by 0.01 eV on average and 0.08 at most with a finer k-mesh (15 holes, in PBEsol); by 0.03 eV on average and 0.13 at most with a cutoff of 600 eV and exact projectors (9 holes, in r²SCAN). Between our thin slabs of one compound, the distance of the substrate's own lines from each other varies by up to about 0.4 eV (0.7 in SrTiO₃). No shift of a surface species from a free molecule was checked against measurements, and such a one also has the error of the face's vacuum level. The lines are for this coverage, and include the field of the species in the other cells. In three PBEsol tests outside metals, a quarter of the coverage moved a line by 0.14 to 0.37 eV, or 14 to 27% of the species' change to the vacuum level. A line also depends on its structure: bonds 0.02 Å shorter moved one molecule's Hf 4f by 0.22 eV.", "substrate": {"about": "Its own lines are of a hole on one atom near the clean slab's middle, which is only 4 Å under its outermost atoms, moved by their initial-state shifts to the mean of that element's atoms there.", "binding_energy_eV": {"Si 2p3/2": {"HSE06": 108.69, "PBEsol": 108.4}, "O 1s": {"HSE06": 537.95, "PBEsol": 537.94}}, "electronic_permittivity_in_the_slab's_middle_in_r²SCAN": 2.2, "change_of_the_vacuum_level_from_the_clean_face's_in_r²SCAN_eV": -0.16}, "lines": [{"line": "Al 2p3/2", "atom": "Al1", "which_is": "Al in C4H9AlO, bonded to O and C, and to 2 O of the surface", "atoms_like_it_with_itself": 1, "bond_lengths_ang": {"O": [1.73], "C": [1.93], "surface O": [1.72, 1.98]}, "height_over_the_clean_face's_outermost_heavy_atom_ang": 0.9, "binding_energy_eV": {"HSE06": 79.57, "PBEsol": 79.43}, "shifts": [{"from": "free AlMe2(OiPr)'s Al bonded to O and 2 C", "eV": {"r²SCAN": 0.15, "HSE06": 0.14, "PBEsol": 0.06}, "initial-state_part_in_r²SCAN_eV": 0.7, "final-state_part_in_r²SCAN_eV": -0.55}], "in_r²SCAN": {"bader_charge_without_and_with_the_hole_e": [2.43, 2.79], "species'_gain_of_bader_electrons_with_the_hole": 0.24, "correction_for_the_hole's_images_already_included_eV": 2.18}}, {"line": "O 1s", "atom": "O2", "which_is": "O in C4H9AlO, bonded to C and Al", "atoms_like_it_with_itself": 1, "bond_lengths_ang": {"C": [1.43], "Al": [1.73]}, "hydrogen_bonds": ["accepted from O, 1.59 Å from the H"], "height_over_the_clean_face's_outermost_heavy_atom_ang": 1.2, "binding_energy_eV": {"HSE06": 536.76, "PBEsol": 536.91}, "shifts": [{"from": "the substrate's own line", "eV": {"r²SCAN": -1.18, "HSE06": -1.19, "PBEsol": -1.03}, "initial-state_part_in_r²SCAN_eV": -0.98, "final-state_part_in_r²SCAN_eV": -0.2}, {"from": "free AlMe2(OiPr)'s O bonded to C and Al", "eV": {"r²SCAN": -0.01, "HSE06": 0.01, "PBEsol": -0.01}, "initial-state_part_in_r²SCAN_eV": 0.6, "final-state_part_in_r²SCAN_eV": -0.61}], "in_r²SCAN": {"bader_charge_without_and_with_the_hole_e": [-1.37, -0.78], "species'_gain_of_bader_electrons_with_the_hole": 0.12, "correction_for_the_hole's_images_already_included_eV": 2.22}}, {"line": "C 1s", "atom": "C3", "which_is": "C in C4H9AlO, bonded to H, O and 2 C", "atoms_like_it_with_itself": 1, "bond_lengths_ang": {"H": [1.1], "O": [1.43], "C": [1.52, 1.52]}, "height_over_the_clean_face's_outermost_heavy_atom_ang": 2.2, "binding_energy_eV": {"HSE06": 291.81, "PBEsol": 291.78}, "shifts": [{"from": "free AlMe2(OiPr)'s C bonded to H, O and 2 C", "eV": {"r²SCAN": -0.14, "HSE06": -0.13, "PBEsol": -0.16}, "initial-state_part_in_r²SCAN_eV": 0.44, "final-state_part_in_r²SCAN_eV": -0.58}], "in_r²SCAN": {"bader_charge_without_and_with_the_hole_e": [0.53, -0.54], "species'_gain_of_bader_electrons_with_the_hole": 0.08, "correction_for_the_hole's_images_already_included_eV": 2.28}}, {"line": "C 1s", "atom": "C4", "which_is": "C in C4H9AlO, bonded to 2 H and Al", "atoms_like_it_with_itself": 1, "bond_lengths_ang": {"H": [1.09, 1.09], "Al": [1.93]}, "height_over_the_clean_face's_outermost_heavy_atom_ang": 2.3, "doubt": "The atom has a moment, so its measured line is split by the hole's spin, and this is only about the mean of those parts.", "binding_energy_eV": {"PBEsol": 290.07}, "shifts": [{"from": "free AlMe2(OiPr)'s C bonded to 3 H and Al", "eV": {"r²SCAN": 0.4, "PBEsol": 0.39}, "initial-state_part_in_r²SCAN_eV": 0.65, "final-state_part_in_r²SCAN_eV": -0.25}], "in_r²SCAN": {"bader_charge_without_and_with_the_hole_e": [-0.81, -1.01], "species'_gain_of_bader_electrons_with_the_hole": 0.14, "moment_without_and_with_the_hole_muB": [0.44, 0.63], "correction_for_the_hole's_images_already_included_eV": 2.27}}, {"line": "C 1s", "atom": "C5", "which_is": "C in C4H9AlO, bonded to 3 H and C", "atoms_like_it_with_itself": 2, "bond_lengths_ang": {"H": [1.09, 1.09, 1.09], "C": [1.52]}, "height_over_the_clean_face's_outermost_heavy_atom_ang": 1.4, "binding_energy_eV": {"HSE06": 289.91, "PBEsol": 289.88}, "shifts": [{"from": "free AlMe2(OiPr)'s C bonded to 3 H and C", "eV": {"r²SCAN": -0.4, "HSE06": -0.39, "PBEsol": -0.44}, "initial-state_part_in_r²SCAN_eV": 0.29, "final-state_part_in_r²SCAN_eV": -0.69}], "in_r²SCAN": {"bader_charge_without_and_with_the_hole_e": [-0.03, -1.08], "species'_gain_of_bader_electrons_with_the_hole": 0.06, "correction_for_the_hole's_images_already_included_eV": 2.23}}, {"line": "O 1s", "atom": "O6", "which_is": "surface O bonded to H and Si, and to Al of the species", "atoms_like_it_with_itself": 1, "bond_lengths_ang": {"H": [0.97], "Si": [1.69], "species Al": [1.98]}, "height_over_the_clean_face's_outermost_heavy_atom_ang": -0.1, "binding_energy_eV": {"HSE06": 539.99, "PBEsol": 539.87}, "shifts": [{"from": "the substrate's own line", "eV": {"r²SCAN": 2.03, "HSE06": 2.04, "PBEsol": 1.92}, "initial-state_part_in_r²SCAN_eV": 1.74, "final-state_part_in_r²SCAN_eV": 0.29}], "in_r²SCAN": {"bader_charge_without_and_with_the_hole_e": [-1.52, -0.93], "correction_for_the_hole's_images_already_included_eV": 2.08}}, {"line": "O 1s", "atom": "O7", "which_is": "surface O bonded to Si, and to Al of the species", "atoms_like_it_with_itself": 1, "bond_lengths_ang": {"Si": [1.59], "species Al": [1.72]}, "height_over_the_clean_face's_outermost_heavy_atom_ang": -0.3, "binding_energy_eV": {"HSE06": 536.74, "PBEsol": 536.81}, "shifts": [{"from": "the substrate's own line", "eV": {"r²SCAN": -1.19, "HSE06": -1.21, "PBEsol": -1.14}, "initial-state_part_in_r²SCAN_eV": -1.1, "final-state_part_in_r²SCAN_eV": -0.09}], "in_r²SCAN": {"bader_charge_without_and_with_the_hole_e": [-1.62, -0.89], "correction_for_the_hole's_images_already_included_eV": 2.05}}], "agreement_of_the_functionals": {"shifts_whose_sign_they_agree_on": 6, "shifts_whose_sign_they_disagree_on": 0, "other_shifts_within_0.1_eV_of_zero_in_one_or_more": 2, "their_mean_span": "0.07 eV, or 11% of the shifts' mean size"}, "clean_face's_top_atoms'_binding_energies_in_r²SCAN_eV": ["O bonded to H and Si, 0.3 Å deep: 538.52", "O bonded to 2 Si, 1.3 Å deep: 538.13", "O bonded to 2 Si, 1.9 Å deep: 538.04", "O bonded to 2 Si, 2.9 Å deep: 537.98"], "structure": {"about": "In Å, with z along the outward normal. The atoms with lines are numbered, and the rest of the species and the slab's nearest atoms follow.", "cell_ang": [[12.857, 0.0, 0.0], [-2.052, 12.692, 0.0], [0.0, 0.0, 23.0]], "atoms": ["Al1 0.00 0.00 0.00", "O2 -0.11 1.70 0.35", "C3 0.71 2.39 1.30", "C4 0.29 -1.25 1.43", "C5 1.52 3.45 0.59", "O6 1.75 -0.10 -0.92", "O7 -1.20 -0.38 -1.18", "H 0.18 -2.33 1.33", "H 0.55 -0.98 2.46", "C -0.18 2.98 2.38", "H 0.41 3.50 3.13", "H -0.76 2.19 2.87", "H -0.89 3.69 1.93", "H 1.40 1.67 1.76", "H 2.15 3.02 -0.19", "H 0.86 4.19 0.12", "H 2.17 3.98 1.29", "H 2.17 -0.96 -0.74", "Si -1.57 -0.97 -2.60", "H -1.22 2.60 -0.35", "Si 2.18 0.67 -2.36", "O 0.87 1.53 -2.67", "O -1.90 3.17 -0.81", "O -1.13 0.11 -3.75", "O -0.76 -2.36 -2.85", "O 2.42 -0.50 -3.44", "O -0.29 4.86 -2.17", "O -3.13 -1.37 -2.83", "O 3.47 1.61 -2.18", "O 2.25 4.99 -2.83", "Si -0.34 1.52 -3.76", "Si -1.56 3.85 -2.23", "O 2.35 -3.41 -1.20", "Si 0.78 5.61 -3.11"]}, "run_times": ["the ground state of a slab in VASP, in PBEsol and then r²SCAN and then HSE06, with its answer to a field (126 atoms): 1,929 s on 16 vCPUs (AMD EPYC).", "a core hole of a slab in VASP, in PBEsol and then r²SCAN and then HSE06, 7 runs (126 atoms): 1,074 to 1,600 s each on 16 vCPUs (AMD EPYC)."]}